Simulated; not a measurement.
{"formula": "Ca3Cu2Zn2As4", "space_group": "P-3m1", "property": "point defect", "of": {"defect": "Ca vacancy", "site": ["Ca", "2c", 0, 0, 0.2661]}, "method": {"name": "HSE06 supercell at one k-point, with the atoms held where r²SCAN left them after a search in PBEsol, and corrected for its size", "program": "VASP 6.6.1, with our DFT code for the band gap and the permittivities, and pydefect 0.10.1 for the correction"}, "notes": ["At a charge of 0 or above, the vacancy's holes can bond the anions around it in many ways. So further starting structures brought those anions together, or moved one towards the empty site. The most promising new structures, if any, were also relaxed in r²SCAN, and count where it finds them clearly lower. A still lower one isn't ruled out.", "A shallow level's depth isn't the hybrid's own, since the model takes its mass and permittivity from the study in r²SCAN."], "caution": "Some of these results are doubtful; see the notes after them.", "structure": {"cell": {"a": 4.155, "c": 14.911}, "sites": [["Ca", "1a", 0, 0, 0], ["Ca", "2c", 0, 0, 0.2661], ["Cu", "2d", "1/3", "2/3", 0.1347], ["Zn", "2d", "1/3", "2/3", 0.5616], ["As", "2d", "1/3", "2/3", 0.3876], ["As", "2d", "1/3", "2/3", 0.8669]], "relaxed_in": "r²SCAN", "starting_structure": "a calculated one from the Open Quantum Materials Database"}, "values": {"host_band_gap_eV": 0.67, "stable_charges": [0, -1, -2], "transition_levels": [{"charges": "0/-1", "above_valence_band_eV": 0.0, "below_conduction_band_eV": 0.67, "kind": "shallow acceptor"}, {"charges": "-1/-2", "above_valence_band_eV": 0.04, "below_conduction_band_eV": 0.63, "kind": "shallow acceptor"}]}, "ground_state": {"method": "r²SCAN", "program": "our DFT code", "energy_above_hull_meV_per_atom": 0, "magnetic_order": "none"}, "notes_on_the_results": {"notes": ["Charges from +2 to −2 were calculated, in a supercell of 77 atoms whose images lie 11.0 Å apart. There, at one mean-value k-point, away from Γ, VASP relaxed 20 defect structures with PBEsol, and then, with r²SCAN, the best at each charge that the defect held. A relaxation stops, often at its first step in the second functional, once it is predicted to gain under 4 meV more in the first or 8 meV in the second, and that gain is counted. One that runs out of steps may have up to 50 meV left. The size correction (after Kumagai and Oba) uses a static permittivity of 17 to 21 by axis, from our DFT code's perturbation theory with r²SCAN. That functional gives this crystal a direct gap of only 0.21 eV, so the permittivity is a rough one, from a coarse k-mesh that avoids the points of high symmetry. Of two sites it is on the one that is lowest at a charge of −2, by 0.30 eV in PBEsol. Its other charges were started only there, and on another site its levels may differ.", "VASP then ran HSE06 on two of the defect's structures and on the perfect cell, with the atoms held. Those are the states that were stable in r²SCAN or might become so, and the hybrid hasn't tested any other charge. The valence-band top is the perfect cell's highest level, moved by r²SCAN's step from its k-point to the true top, and the gap of 0.7 eV is HSE06's by our DFT code.", "As the Fermi level rises through the gap, the defect's charge goes from 0 to −1, then −2. (0/−1) is shallow: no deeper state of its hole was found, and a hydrogen-like model with a calculated band mass of 0.25 free-electron masses binds it by under 0.01 eV. (−1/−2) is shallow: no deeper state of its hole was found, and a hydrogen-like model with a calculated band mass of 0.25 free-electron masses binds it by roughly 0.039 eV. No positive state was found to be stable in the gap.", "Counting from the valence-band top, the study from r²SCAN's energies, in the same gap, has (0/−1) shallow, under 0.01 eV from the valence-band top by a hydrogen-like model; (−1/−2) shallow, about 0.039 eV from the valence-band top by a hydrogen-like model.", "At a charge of −2, its 6 nearest As (at first 3.01 to 3.11 Å away) move by under 0.05 Å on average, its 3 nearest Cu (at first 3.10 Å away) move about 0.05 Å inwards, and its 3 nearest Zn (at first 3.51 Å away) move about 0.05 Å inwards.", "The remaining notes are on the crystal's structure and ground state.", "In r²SCAN, a gap as narrow as this crystal's is often half the real one, or less."], "on_the_method": {"known_error": "This sort of defect wasn't checked systematically, but donors' levels deeper than 0.1 eV were 0.3 eV from measured ones on average, and anion vacancies' 0.5 eV."}}, "run_times": {"this_property": ["Our DFT code, r²SCAN single point (11 atoms, 72 k-points): 8 s on 4 vCPUs (AMD EPYC).", "Our DFT code, HSE06 single point with band energies, 3 runs (11 atoms, 98 k-points): from 69 s (bands at 1 k-point) to 2.2 min (bands at 4 k-points) on 16 vCPUs (AMD EPYC), summing to 4.7 min.", "Our DFT code, r²SCAN single point with band energies (11 atoms, 98 k-points, bands at 4 k-points): 7 s on 4 vCPUs (AMD EPYC).", "Our DFT code, r²SCAN DFPT permittivity and Born charges with their ground state (11 atoms, 54 k-points): 3.0 min on 16 vCPUs (AMD EPYC).", "Our DFT code, r²SCAN DFPT Γ-point phonons with their ground state (11 atoms, 54 k-points): 8.1 min on 16 vCPUs (AMD EPYC).", "pydefect, finite-size charge corrections, 16 runs: 2 to 3 s each on 4 vCPUs, summing to 40 s.", "Its runs, timed or not, include those on the perfect crystal, and the semilocal search for the defect's structures."]}}